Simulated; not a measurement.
{"formula": "Ba2(BO3)Br", "space_group": "P-3m1", "property": "point defect", "of": {"defect": "Ba vacancy", "site": ["Ba", "2d", "1/3", "2/3", 0.0733]}, "method": {"name": "DD-RSH-CAM supercell at one k-point, with the atoms held where r²SCAN left them after a search in PBEsol, and corrected for its size", "program": "VASP 6.6.1, with our DFT code for the band gap and the permittivities, and pydefect 0.10.1 for the correction"}, "notes": ["At a charge of 0 or above, the vacancy's holes can bond the anions around it in many ways. So further starting structures brought those anions together, or moved one towards the empty site. The most promising new structures, if any, were also relaxed in r²SCAN, and count where it finds them clearly lower. A still lower one isn't ruled out.", "Only the nearest neighbours are listed, so longer bonds may be left out.", "In our tests on nine oxides of Zn, Cd or main-group metals, DD-RSH-CAM's gap was always wider than the measured one, by 0.7 eV on average. So this gap may be too wide, and levels may lie nearer one edge or both than is given.", "The remaining notes are on the crystal's structure and ground state.", "The gap in r²SCAN is typically 20 to 30% too narrow, by our tests."], "caution": "Some of these results are doubtful; see the notes after them.", "structure": {"cell": {"a": 5.527, "c": 11.089}, "sites": [["Ba", "2d", "1/3", "2/3", 0.0733], ["Ba", "2d", "1/3", "2/3", 0.7019], ["B", "2c", 0, 0, 0.1322], ["O", "6i", 0.1449, 0.8551, 0.8681], ["Br", "2d", "1/3", "2/3", 0.3874]], "relaxed_in": "r²SCAN", "starting_structure": "a calculated one from the Open Quantum Materials Database"}, "values": {"host_band_gap_eV": 6.88, "stable_charges": [0, -1, -2], "transition_levels": [{"charges": "0/-1", "above_valence_band_eV": 1.59, "below_conduction_band_eV": 5.29}, {"charges": "-1/-2", "above_valence_band_eV": 2.33, "below_conduction_band_eV": 4.54}]}, "ground_state": {"method": "r²SCAN", "program": "our DFT code", "energy_above_hull_meV_per_atom": 0, "magnetic_order": "none"}, "notes_on_the_results": {"notes": ["Charges from +2 to −2 were calculated, in a supercell of 56 atoms whose images lie 11.1 Å apart. There, at one mean-value k-point, away from Γ, VASP relaxed 27 defect structures with PBEsol, and then, with r²SCAN, the best at each charge that the defect held. A relaxation stops, often at its first step in the second functional, once it is predicted to gain under 4 meV more in the first or 8 meV in the second, and that gain is counted. One that runs out of steps may have up to 50 meV left. The size correction (after Kumagai and Oba) uses a static permittivity of 7.5 to 9.5 by axis. Of two sites it is on the one that is lowest at a charge of −2, by 0.50 eV in PBEsol. Its other charges were started only there, and on another site its levels may differ.", "VASP then ran DD-RSH-CAM on three of the defect's structures and on the perfect cell, with the atoms held. Those are the states that were stable in r²SCAN or might become so, and the hybrid hasn't tested any other charge. The valence-band top is the perfect cell's highest level, moved by r²SCAN's step from its k-point to the true top, and the gap of 6.9 eV is DD-RSH-CAM's by our DFT code. DD-RSH-CAM's share of exact exchange falls from 100% at short range to 32% at long range, which is the inverse of the crystal's electronic permittivity, and is half way between at 0.4 Å.", "A hybrid can put a charge's structures and spins in another order than r²SCAN does, and tends to favour bonds between anions. So any other one that r²SCAN had relaxed was to be repeated too, if by r²SCAN's differences of energy it would come within 0.2 eV of being stable in DD-RSH-CAM, or within 0.8 eV where it has more such bonds than r²SCAN's choice. That added one run, at a charge of 0. For the charge of 0, a state with one fewer such bond lies 0.39 eV below the first one that DD-RSH-CAM ran, and takes its place. r²SCAN had put it 0.09 eV above its own choice.", "As the Fermi level rises through the gap, the defect's charge goes from 0 to −1, then −2. (0/−1) lies 1.59 eV above the valence-band top and 5.29 eV below the conduction-band bottom. (−1/−2) lies 2.33 eV above the valence-band top and 4.54 eV below the conduction-band bottom. No positive state was found to be stable in the gap.", "Counting from the valence-band top, the study from r²SCAN's energies, in HSE06's gap of 4.9 eV, has (0/−1) not settled; (−1/−2) at 1.49 eV. That puts (−1/−2) 3.39 eV below HSE06's conduction-band bottom. That study's energy at a charge of −1 isn't plain r²SCAN's, whose self-interaction tends to spread a carrier. The trapped hole's energy is taken from its orbital, as calculated in the same structure without that carrier.", "At a charge of −2, its 9 nearest O (at first 2.85 to 2.90 Å away) move about 0.15 Å outwards, and its 3 nearest B (at first 3.26 Å away) move about 0.05 Å outwards. At a charge of −1, with one unpaired electron and 65% of the atoms' spin on one O, its 9 nearest O (at first 2.85 to 2.90 Å away) move by up to 0.3 Å outwards, and its 3 nearest B (at first 3.26 Å away) move about 0.05 Å outwards. At a charge of 0, one O atom nearby moves 1.0 Å, and then has 1 B at 1.50 Å and 1 O at 1.50 Å, while one other O atom moves 0.8 Å.", "At a charge of −1, DD-RSH-CAM leaves a force of 2.0 eV/Å, net of any in the perfect cell, on an atom, so that state might gain up to some tenths of an eV by relaxing. With self-interaction taken out, the study in r²SCAN traps a hole 1.49 eV from the valence-band top, at a charge of −1. Methods can differ by half an eV or more on such a carrier, even on one structure."], "on_the_method": {"known_error": "This sort of defect wasn't checked systematically, but donors' levels deeper than 0.1 eV were 0.4 eV from measured ones on average, and anion vacancies' 0.2 eV."}}, "run_times": {"this_property": ["Our DFT code, r²SCAN DFPT permittivity and Born charges with their ground state (14 atoms, 36 k-points, further k-points of its own for the field's response): 12 s on 16 vCPUs (AMD EPYC).", "Our DFT code, RPA@r²SCAN dielectric matrix at one q-point with its ground state (14 atoms, 4 k-points, 1,224 empty bands, 150 eV screening cutoff): 26 s on 16 vCPUs (Intel Xeon).", "Our DFT code, DD-RSH-CAM single point (14 atoms, 36 k-points): 50 s on 16 vCPUs (Intel Xeon).", "Our DFT code, DD-RSH-CAM's screened stand-in single point with band energies (14 atoms, 36 k-points, bands at 1 k-point): 41 s on 16 vCPUs (Intel Xeon).", "Our DFT code, r²SCAN single point (14 atoms, 36 k-points): 6 s on 4 vCPUs (Intel Xeon).", "Our DFT code, HSE06 single point with band energies (14 atoms, 36 k-points, bands at 1 k-point): 27 s on 16 vCPUs (Intel Xeon).", "Our DFT code, r²SCAN single point with band energies (14 atoms, 81 k-points, bands at 4 k-points): 6 s on 4 vCPUs (Intel Xeon).", "Our DFT code, r²SCAN DFPT Γ-point phonons, permittivity and Born charges with their ground state (14 atoms, 36 k-points, further k-points of its own for the field's response): 22 s on 16 vCPUs (AMD EPYC).", "pydefect, finite-size charge corrections, 30 runs: 2 to 4 s each on 4 vCPUs, summing to 75 s.", "Its runs, timed or not, include those on the perfect crystal, and the semilocal search for the defect's structures."]}}